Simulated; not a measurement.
{"formula": "Ba2MnIr3O12", "space_group": "R-3m", "property": "surface energy and work function", "of": {"face": "(0 0 0 1)", "terminations": ["Mn, with Ba at 0.32 Å beneath it as cut", "Ba, with 3 O at 0.67 Å beneath it as cut"]}, "method": {"name": "r²SCAN on a slab", "program": "dft", "known_error": "In our r²SCAN tests on four faces of Fe and Ni, work functions were 0.25 to 1.0 eV too low, and Fe's mean surface energy matched measurement; other magnets' are untested."}, "notes": ["The slab was started in the crystal's magnetic order, and no other was tried at the face.", "The surface stress is rough: in our test on one face of a metal, it went from 0.8 to 1.9 N/m with the mesh and the thickness.", "The moments are sizes, for each element's outermost atoms, however deep those lie. Each is within a sphere whose radius is about 0.4 of its atom's shortest bond, so a change in that bond at the face changes the value by that alone.", "The cut breaks 27.9 Ba–O (2.83 to 3.04 Å) and 7.0 Mn–O (1.85 Å) bonds per nm², for the two new faces together.", "The slab's two sides differ, so its energy and stress are their means, and any pair of numbers is in the order of the terminations.", "The slab is bare and stoichiometric. A learned potential (PET-OMat) chose its cut and starting positions, from which r²SCAN relaxed it, with its middle held. A reconstruction may have been missed, and no other thickness was tried.", "The values leave out spin–orbit coupling.", "The remaining notes are on the crystal's structure and ground state.", "Without a U, r²SCAN can turn an insulating oxide or halide with moments into a metal.", "The magnetic orders were compared without spin–orbit coupling, which is strong on Ir, and can change which is lowest.", "r²SCAN can give a metal moments that are too large, or that the real one lacks, and can choose the wrong order."], "caution": "Some of these results are doubtful; see the notes after them.", "structure": {"cell": {"a": 7.043, "c": 16.964}, "sites": [["Ba", "6c", 0, 0, 0.3524], ["Mn", "3a", 0, 0, 0], ["Ir", "9d", 0.5, 0, 0.5], ["O", "18h", 0.1281, 0.8719, 0.9414], ["O", "18h", 0.1334, 0.8666, 0.2014]], "relaxed_in": "r²SCAN", "starting_structure": "a calculated one from the Alexandria database", "slab": {"atoms": 36, "thickness_A": 11.3, "surface_cell": {"a": 7.04, "b": 7.04, "gamma": 120.0}}}, "values": {"mean_surface_energy_J_per_m2": 1.04, "work_function_eV": [3.54, 4.73], "mean_tensile_surface_stress_averaged_over_directions_N_per_m": -1.8, "outer_atoms_move_out_from_slab_middle_A": [{"Mn": -0.5}, {"Ba": -1.07}], "moment_within_spheres_of_topmost_atoms_μB": [{"Mn": 2.29, "Ir": 0.42}, {"Mn": 2.35, "Ir": 0.25}], "their_moment_within_spheres_in_the_crystal_μB": [{"Mn": 2.39, "Ir": 0.6}, {"Mn": 2.39, "Ir": 0.6}]}, "ground_state": {"method": "r²SCAN", "program": "dft", "energy_above_hull_meV_per_atom": 53, "magnetic_order": "ferrimagnetic"}, "notes_on_the_results": {"notes": ["Relaxing moves Ba atoms by up to 1.1 Å, so the values are of a face that has rearranged, and may no longer end as it was cut.", "Another cut of this face, which the learned potential puts about as low or lower, wasn't calculated to the end or failed a check.", "The remaining notes are on the crystal's structure and ground state.", "The Mn ions lie on a symmetry axis and, by a rough count from the net moment, may have their d level partly filled. Uniform strains that split it led to no clearly lower state, but no run started from a Jahn–Teller distortion that alternates from ion to ion. So r²SCAN could have missed a gap that needs such a distortion, or an order of the orbitals or charges.", "Spin–orbit coupling takes the ground state's density of states at the Fermi level from 0.29 to 0.37 per eV per atom."]}, "run_times": {"this_property": ["The learned potential PET-OMat, first guess at the structure, which DFT may not use (18 atoms): 9 s on 4 vCPUs (AMD EPYC).", "The learned potential PET-OMat, screening and relaxations of candidate slabs, 4 runs (at most 96 atoms): from 2.4 min (1 face) to 15 min (12 faces) on 16 vCPUs (AMD EPYC), summing to 31 min.", "r²SCAN relaxation in a fixed cell, 5 runs (spin-polarised, cell with vacuum): from 83 s (36 atoms, 36 k-points, 8 steps) to 11 min (72 atoms, 18 k-points, 11 steps) on 16 vCPUs (AMD EPYC), summing to 26 min.", "r²SCAN single point, 10 runs (spin-polarised): from 51 s (18 atoms, 768 k-points) to 11 min (72 atoms, 40 k-points, cell with vacuum) on 16 vCPUs, summing to 36 min.", "Together these used 25 vCPU-hours.", "These runs were for 5 cuts of its faces together."]}}